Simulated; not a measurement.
{"formula": "ZrTi4Rh", "space_group": "C2/m", "property": "magnetic moments under pressure", "method": {"name": "r²SCAN, from cells of slightly less and more volume with the shape and atoms relaxed, at 0 K", "program": "dft", "known_error": "In our tests of r²SCAN on three strongly magnetic metals, the net moment's fall with pressure was within 12% of the measured one in two of them, but three times too small in YFe₂, and in 29 crystals whose d ln m/d ln V was 1 or more, another meta-GGA found no magnetic order in half, and typically differed by a factor of two in the rest."}, "caution": "The crystal's structure or ground state is in some doubt; see the notes after the results.", "structure": {"cell": {"a": 9.755, "b": 4.573, "c": 5.539, "beta": 122.79}, "sites": [["Zr", "2a", 0, 0, 0], ["Ti", "4i", 0.3004, 0, 0.6612], ["Ti", "4i", 0.3435, 0, 0.1862], ["Rh", "2c", 0, 0, 0.5]], "relaxed_in": "r²SCAN", "starting_structure": "a calculated one from the Alexandria database"}, "values": {"log_moment_slope_with_log_volume": 3.63, "hydrostatic_bulk_modulus_GPa": 127}, "ground_state": {"method": "r²SCAN", "program": "dft", "energy_above_hull_meV_per_atom": 67, "magnetic_order": "antiferromagnetic", "kind_of_order_is_decided_in_this_method": false}, "notes_on_the_results": {"notes": ["With 2% less and more volume (steps of 0.02 in ln V), and the shape and atoms relaxed, in the same magnetic order, the pressure changes by +2.63 and −2.44 GPa, which is a bulk modulus of 127 GPa. Each 1% of volume changes a by 0.32%, b by 0.33% and c by 0.31%, and the angles too.", "The integral of the spin density's size, which is 0.25 μB per atom, changes by −6.97% when squeezed and by +7.53% when stretched, so d ln m/d ln V is 3.63.", "The remaining notes are on the crystal's structure and ground state.", "The magnetic order is undecided, since the lowest states are too close to rank with confidence. DFT often gives a metal weak moments that the real one lacks, so this one's may not be real."]}, "run_times": {"this_property": ["r²SCAN relaxation in a fixed cell, 9 runs (6 atoms, 864 k-points, spin-polarised): from 22 s (1 step) to 1.7 min (4 steps) on 16 vCPUs, summing to 8.1 min."]}}